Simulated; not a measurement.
{"series": "Exchange of hydroxide, oxide or water for Cl⁻, and a proton, to give Mo(VI) with n × chloride, at a net charge of −1", "what_changes": "the number of ligands, n", "about": "These values are gathered from the members' own records, and the series may have further members that aren't given here. A pair of members is compared in the methods that have both. The methods disagree on it if two put it in opposite orders, each by more than any stated margin, and it's otherwise too close to tell if one is within that margin. Signs are counted likewise. A percentage is null where the mean size is within the margin. Agreement between methods doesn't show that they're right.", "quantities": [{"quantity": "log₁₀ K of exchange, with 12 outer waters", "methods_and_checks": ["Single points in def2-TZVPD and SMD water, with any CCSD(T) in a local approximation (DLPNO) and near its basis limit, on B3LYP-D4's structures and vibrations of the lowest forms that a learned potential proposed, at 25 °C. Any CCSD(T) has ωB97M-V's outer waters. All methods share their arrangements, which scatter by about 6 kJ/mol a solute, so small differences between members may be chance. We found too few measured constants of this sort to check it. As a rough guide, this is the check of our binding constants. Against 553 binding constants that were measured, or follow from measured constants, ωB97M-V's values with 12 outer waters were 2.5 powers of ten off on average (50% of their mean size), with a mean error of +1.8.", "The local approximation can err more for a metal's oxo ions than for other species. On seven such reactions it was within 0.04 eV of canonical CCSD(T) for four, and off by 1.0, 2.2 and 2.3 powers of ten for the rest, the last being for HMnO₄'s pKa with no outer waters, which it puts at −2.0 against the canonical −4.3 (about 50% off)."], "members": [{"member": "n = 1", "note": "[MoO₃(OH)]⁻ + Cl⁻ + H⁺ ⇌ [MoO₃Cl]⁻ + H₂O.", "ωB97M-V": -3.9, "PBE0-D3(BJ)": -5.4, "r²SCAN-D4": -6.7}, {"member": "n = 2", "note": "[MoO₃Cl]⁻ + Cl⁻ + H₂O + H⁺ ⇌ [MoO₂Cl₂(OH)(H₂O)]⁻.", "ωB97M-V": -2.3, "PBE0-D3(BJ)": -6.0, "r²SCAN-D4": -4.0, "CCSD(T)": -1.9}]}, {"quantity": "log₁₀ K of exchange, with no outer waters", "methods_and_checks": ["Single points in def2-TZVPD and SMD water, with any CCSD(T) in a local approximation (DLPNO) and near its basis limit, on B3LYP-D4's structures and vibrations of the lowest forms that a learned potential proposed, at 25 °C. Each species' form was chosen by ωB97M-V, allowing for outer waters, and so needn't be its lowest without them, or in another method. We found too few measured constants of this sort to check it. As a rough guide, this is the check of our binding constants. Against 553 binding constants that were measured, or follow from measured constants, ωB97M-V's values with no outer waters were 9.3 powers of ten off on average (185% of their mean size), with a mean error of +9.3.", "The local approximation can err more for a metal's oxo ions than for other species. On seven such reactions it was within 0.04 eV of canonical CCSD(T) for four, and off by 1.0, 2.2 and 2.3 powers of ten for the rest, the last being for HMnO₄'s pKa with no outer waters, which it puts at −2.0 against the canonical −4.3 (about 50% off)."], "members": [{"member": "n = 1", "note": "[MoO₃(OH)]⁻ + Cl⁻ + H⁺ ⇌ [MoO₃Cl]⁻ + H₂O.", "ωB97M-V": 4.9, "PBE0-D3(BJ)": 8.3, "r²SCAN-D4": 7.1, "LC-ωPBE-D3(BJ)": 7.9}, {"member": "n = 2", "note": "[MoO₃Cl]⁻ + Cl⁻ + H₂O + H⁺ ⇌ [MoO₂Cl₂(OH)(H₂O)]⁻.", "ωB97M-V": 0.1, "PBE0-D3(BJ)": 1.4, "r²SCAN-D4": 2.0, "LC-ωPBE-D3(BJ)": 2.5, "CCSD(T)": 2.1}]}, {"quantity": "the product's shortest bond from the centre to that ligand, in Å", "methods_and_checks": ["B3LYP-D4 in C-PCM water, with no outer waters. Each species' form was chosen by ωB97M-V, allowing for outer waters, and so needn't be its lowest without them, or in another method."], "members": [{"member": "n = 1", "note": "In [MoO₃Cl]⁻.", "B3LYP-D4": 2.33}, {"member": "n = 2", "note": "In [MoO₂Cl₂(OH)(H₂O)]⁻.", "B3LYP-D4": 2.429}]}]}